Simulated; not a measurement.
{"formula": "FeSbS", "space_group": "P2_1/c", "property": "lattice thermal conductivity", "of": {"temperature_K": 300}, "method": {"name": "the phonons' Boltzmann equation with three-phonon, four-phonon and isotope scattering, and wave-like tunnelling between branches, on forces from r²SCAN", "program": "The DFT code, phono3py 4.13 and FourPhonon 1.3, with our own scripts for the force constants", "known_error": "In our test of r²SCAN near 300 K on 44 crystals that are bonded in three dimensions, it lay typically 13% above single crystals' measured values and 50% above polycrystals', and one in ten was off by a factor of 2."}, "notes": ["The crystal is taken as perfectly ordered, and any mixing of its elements on one kind of site, as in a solid solution, would usually lower the conductivity, and greatly if their masses differ widely.", "The conductivity is a mean over directions, for the perfect lattice as it is at 0 K, whether or not that survives to this temperature.", "The force constants were fitted to the forces in 118 randomly displaced supercells, with Born charges found by perturbation theory with r²SCAN.", "The strongest bonds set the cubic forces' share, which says little of a loosely held atom.", "The carriers' medians are weighted by the heat that each mode carries, and that of the free path needn't be the product of the other two. These medians follow whichever modes still carry the heat, so more scattering can raise them.", "Branches are counted from the lowest at each wavevector.", "The phonons' mesh has 729 wavevectors, and a listed mode's share of the heat is that of all its equivalent wavevectors together. The modes nearest Γ also stand for the longer waves that the mesh misses, so their shares, and those of the lowest frequencies, depend on the mesh.", "Tunnelling between branches is in the conductivity, and is left out of the shares of the heat and of the medians.", "The grains' walls are taken to scatter every phonon. The values by axis within one grain have the bulk crystal's tunnelling.", "Wavevectors q are in the reciprocal axes of the conventional cell.", "The values leave out spin–orbit coupling."], "caution": "The crystal's structure or ground state is in some doubt; see the notes after the results.", "values": {"conductivity_W_per_m_K": 17, "conductivity_by_axis_W_per_m_K": {"a": 18, "b": 15, "c": 18}, "principal_conductivities_W_per_m_K": [15, 16, 19], "isotopically_pure_conductivity_W_per_m_K": 17, "conductivity_in_100_nm_grains_W_per_m_K": 7.4, "conductivity_by_axis_within_one_100_nm_grain_W_per_m_K": {"a": 7.6, "b": 7.5, "c": 7.8}, "frequency_below_which_heat_is_carried_in_100_nm_grains_cm-1": {"50%": 92, "90%": 206}, "percent_of_heat_by_the_lowest_three_branches_in_100_nm_grains": 70, "lattice_thermal_diffusivity_mm2_per_s": 7.5, "isochoric_heat_capacity_MJ_per_m3_K": 2.21, "heat_carriers": {"median_free_path_nm": 120, "median_speed_km_per_s": 3.5, "median_lifetime_ps": 32, "percent_of_heat_capacity_that_carries_half_the_heat": 0.71}, "frequency_below_which_heat_is_carried_cm-1": {"50%": 64, "90%": 132}, "percent_of_heat_by_frequency_cm-1": {"0 to 25": 8, "25 to 50": 28, "50 to 75": 22, "75 to 100": 19, "100 to 125": 12, "125 to 150": 4, "150 to 175": 2, "175 to 200": 0, "200 to 225": 2, "over 225": 3}, "percent_of_heat_by_branch": {"1": 35, "2": 23, "3": 27, "4": 3, "5": 2, "6": 1, "7 to 36": 10}, "modes_that_carry_the_most_heat": [{"branch": 3, "at": "q = (1/9, 0, −1/9)", "equivalent_wavevectors": 2, "frequency_cm-1": 44, "speed_km_per_s": 5.8, "lifetime_ps": 160, "percent_of_heat": 3.7}, {"branch": 3, "at": "q = (1/9, 0, 0)", "equivalent_wavevectors": 2, "frequency_cm-1": 41, "speed_km_per_s": 6.1, "lifetime_ps": 110, "percent_of_heat": 2.5}, {"branch": 3, "at": "q = (0, 0, 1/9)", "equivalent_wavevectors": 2, "frequency_cm-1": 42, "speed_km_per_s": 6.1, "lifetime_ps": 100, "percent_of_heat": 2.5}, {"branch": 1, "at": "q = (0, 0, 1/9)", "equivalent_wavevectors": 2, "frequency_cm-1": 24, "speed_km_per_s": 3.6, "lifetime_ps": 260, "percent_of_heat": 2.2}, {"branch": 3, "at": "q = (0, 1/9, 0)", "equivalent_wavevectors": 2, "frequency_cm-1": 40, "speed_km_per_s": 6.2, "lifetime_ps": 80, "percent_of_heat": 2.0}, {"branch": 3, "at": "q = (1/9, 1/9, 0)", "equivalent_wavevectors": 4, "frequency_cm-1": 55, "speed_km_per_s": 5.9, "lifetime_ps": 50, "percent_of_heat": 1.9}, {"branch": 1, "at": "q = (0, 1/9, 0)", "equivalent_wavevectors": 2, "frequency_cm-1": 22, "speed_km_per_s": 3.4, "lifetime_ps": 240, "percent_of_heat": 1.8}, {"branch": 1, "at": "q = (1/9, 1/9, −1/9)", "equivalent_wavevectors": 4, "frequency_cm-1": 36, "speed_km_per_s": 3.7, "lifetime_ps": 120, "percent_of_heat": 1.7}], "heat_capacity_weighted_anharmonic_linewidth_percent_of_frequency": 0.42, "cubic_forces_at_classical_thermal_displacements_percent_of_harmonic": 13, "four_phonon_percent_of_heat_carrying_phonons_scattering": 2, "tunnelling_percent_of_conductivity": 1}, "structure": {"cell": {"a": 6.018, "b": 5.908, "c": 5.996, "beta": 112.19}, "sites": [["Fe", "4e", 0.1986, 0.0169, 0.1972], ["Sb", "4e", 0.3527, 0.6319, 0.1305], ["S", "4e", 0.1415, 0.137, 0.8288]], "relaxed_in": "r²SCAN", "starting_structure": "a measured one from the Crystallography Open Database"}, "ground_state": {"method": "r²SCAN", "program": "dft", "energy_above_hull_meV_per_atom": 114, "magnetic_order": "none"}, "notes_on_the_results": {"notes": ["The direction of the lowest principal value lies along b.", "The conductivity would be 2% higher without four-phonon scattering, and 1% lower in the relaxation-time approximation.", "Our own correction for the longest sound waves, which phono3py's mesh samples poorly, gives 15% of the conductivity.", "By the fitted force constants, the lowest optical mode at Γ is 109 cm⁻¹, with 90% of its kinetic energy on Sb; and the lowest mode of the waves that double the cell, at q = (1/2, 0, 0), is 84 cm⁻¹, moving the atoms mostly along c, with 60% of its kinetic energy on Sb, 23% on Fe and 17% on S.", "A separate calculation of its harmonic spectrum, by frozen waves, found no imaginary mode at its own wavevectors.", "The remaining notes are on the crystal's structure and ground state.", "Without spin–orbit coupling, a narrow gap in r²SCAN of a compound of Sb, Te, Hg or Tl can be too wide as well as too narrow."]}, "run_times": {"this_property": ["Drawing of randomly displaced supercells: 2 s on 4 vCPUs (AMD EPYC).", "r²SCAN single point, 94 runs: from 8 s (48 atoms, 2×2×2 k-mesh) to 37 s (60 atoms, 16 k-points) on 16 vCPUs (AMD EPYC), summing to 27 min.", "r²SCAN single point, 28 runs (36 atoms): from 17 s (2×2×2 k-mesh) to 37 s (12 k-points) on 4 vCPUs (AMD EPYC), summing to 12 min.", "r²SCAN DFPT permittivity and Born charges with their ground state (12 atoms, 120 k-points, further k-points of its own for the field's response): 25 s on 16 vCPUs (AMD EPYC).", "phono3py and FourPhonon, phonon Boltzmann transport with three-phonon scattering and randomly sampled four-phonon processes, after a fit of force constants to given forces (12 atoms, 729 three-phonon q-points): 7.0 min on 16 vCPUs (AMD EPYC).", "Together these used 9.9 vCPU-hours."]}}